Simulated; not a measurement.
{"formula": "Lu3IrO7", "space_group": "P2_1/m", "property": "orbital make-up of the electronic states", "method": {"name": "r²SCAN, with Löwdin's projections of the states", "program": "our DFT code", "known_error": "In our tests on 61 crystals, our DFT code and VASP agreed within 0.05 eV on a centre and 1 point on a share nine times in ten, but another choice of orbitals often changes a share by 10 to 60% of itself, and typically moves a centre by 0.1 eV, or by 0.3 for an early metal's d and 0.7 for a metal's p."}, "notes": ["Our DFT code projects the states on free atoms' orbitals, made orthogonal by Löwdin's method, and our own script averages over energy, so counts and shares are approximate.", "A shell's centre is the mean energy of the middle 80% of its filled states, over all its element's atoms, and its marks are the means around their 10% and 90% points. Its count includes its share of the bonds, so a formally empty shell has one too.", "What a shell has below the lowest energy that is counted, as in the 2s bands of N, O and F, is left out, so its count can be short.", "Energies are from the valence-band top, and states are counted down to −12 eV. A shell may have gaps between its marks, so its centre is a mean and needn't be a level. Weight in a distant band can pull a mark far out, and the centre too.", "The shares of the highest filled and the lowest empty state are means over any states that are degenerate with them. Those within 0.3 eV can differ, since a flatter band nearby can outweigh that state.", "The rest of the states lies in shells that aren't named, such as most elements' outer s, or in no orbital, as between the atoms. Most metals' empty p shells aren't projected on, so their neighbours' counts and shares take in part of that weight.", "The d shell of Lu is wide enough to take in part of the neighbours' states, so its weight in the filled states can be too high.", "r²SCAN puts Lu's filled 4f levels too high, so their centre is too shallow.", "The remaining notes are on the crystal's structure and ground state.", "The ground state's band edges weren't searched for again with spin–orbit coupling, so its gap with that may be too wide. The ground state's two gaps alone don't show whether spin–orbit coupling has inverted the bands.", "The magnetic orders were compared without spin–orbit coupling, which is strong on Ir, and can change which is lowest.", "r²SCAN can choose the wrong magnetic order, or give one to a crystal that really has none."], "caution": "The crystal's structure or ground state is in some doubt; see the notes after the results.", "values": {"filled_shells": {"Lu 5d": {"electrons_per_atom": 1.2, "centre_eV": -3.57, "lower_mark_eV": -6.0, "upper_mark_eV": -1.6}, "Lu 4f": {"electrons_per_atom": 14.0, "centre_eV": -2.71, "lower_mark_eV": -3.3, "upper_mark_eV": -2.0}, "Ir 5d": {"electrons_per_atom": 6.3, "centre_eV": -4.27, "lower_mark_eV": -7.2, "upper_mark_eV": -0.3}, "O 2p": {"electrons_per_atom": 4.9, "centre_eV": -3.24, "lower_mark_eV": -6.2, "upper_mark_eV": -1.2}}, "shares_within_0.3_eV_of_the_valence_band_top_percent": {"Ir 5d": 48, "O 2p": 44, "Lu 5d": 3, "Lu 4f": 2, "the rest": 3}, "shares_within_0.3_eV_of_the_conduction_band_bottom_percent": {"Ir 5d": 57, "O 2p": 36, "Lu 5d": 4, "Lu 4f": 1, "the rest": 3}, "shares_of_the_highest_filled_state_percent": {"Ir 5d": 50, "O 2p": 43, "Lu 5d": 2, "Lu 4f": 2, "the rest": 2}, "shares_of_the_lowest_empty_state_percent": {"Ir 5d": 61, "O 2p": 31, "Lu 5d": 4, "Lu 4f": 1, "the rest": 3}}, "structure": {"cell": {"a": 6.183, "b": 7.213, "c": 6.373, "beta": 109.15}, "sites": [["Lu", "2a", 0, 0, 0], ["Lu", "2e", 0.0655, 0.25, 0.5127], ["Lu", "2e", 0.5134, 0.25, 0.0568], ["Ir", "2d", 0.5, 0, 0.5], ["O", "2e", 0.146, 0.25, 0.872], ["O", "2e", 0.4047, 0.25, 0.3895], ["O", "2e", 0.8931, 0.25, 0.16], ["O", "4f", 0.1861, 0.539, 0.4603], ["O", "4f", 0.4164, 0.5346, 0.1698]], "relaxed_in": "r²SCAN", "starting_structure": "a guess, made by putting other elements into another crystal's structure, and relaxing or resizing it with learned potentials"}, "ground_state": {"method": "r²SCAN", "program": "our DFT code", "energy_above_hull_meV_per_atom": 33, "magnetic_order": "antiferromagnetic"}, "notes_on_the_results": {"notes": ["These states are calculated without spin–orbit coupling, which would split Ir 5d and Lu 4f, and could mix or swap the make-up of the band edges.", "The remaining notes are on the crystal's structure and ground state.", "The crystal's relaxation began in space group Cmcm with 22 atoms in the primitive cell, and didn't keep that symmetry.", "Against the structure on which the magnetic orders were first compared, the lowest one's relaxation strains the crystal by up to 1.9% and shifts atoms by up to 0.16 Å.", "Without a U, the gap in r²SCAN of a compound with moments on an open d shell can be several times too narrow.", "By the formula's charges, its Ir has four 5d electrons, and in an octahedron spin–orbit coupling usually leaves such an ion with no moment (J = 0). So the real crystal may well have no moments on Ir, and no order of them. In our tests K₂OsBr₆ and Ba₂YIrO₆ kept their moments even with the coupling, though both are really non-magnetic (Warzanowski et al., doi:10.1103/PhysRevB.108.125120, 2023; and Hammerath et al., arXiv:1707.06027, 2017)."]}, "run_times": {"this_property": ["Our DFT code, r²SCAN single point with density of states (44 atoms, 60 k-points, 360-point k-mesh for the density of states, spin-polarised): 4.4 min on 16 vCPUs (AMD EPYC)."]}}